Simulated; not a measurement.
{"formula": "SrSnSiO5", "space_group": "C2/c", "property": "quasiparticle band gap", "method": {"name": "G₀W₀ from r²SCAN, without phonons or spin–orbit coupling, but for the values that name the coupling", "program": "dft", "known_error": "In our tests on 25 oxides such as SnO₂, CaO and LaAlO₃, G₀W₀ from r²SCAN missed 12 measured band gaps by 0.4 eV on average, either way, and lay 0.3 above 13 edges of absorption."}, "notes": ["For the gap with spin–orbit coupling, each band edge is moved as the coupling moves it in r²SCAN.", "Excitons absorb light below this gap: by some tens of meV in a covalent semiconductor, by up to several tenths of an eV in an oxide, and by 1 to 4 eV where molecular ions or separate groups, such as NO₂⁻ or VO₄³⁻, hold them.", "The DFT code gives the quasiparticle levels, and our own scripts extrapolate them in plane waves and k-points and interpolate them onto a denser mesh of k-points.", "Coordinates of k are in the reciprocal axes of the conventional cell."], "caution": "Some of these results are doubtful; see the notes after them.", "structure": {"cell": {"a": 6.823, "b": 9.149, "c": 7.228, "beta": 113.55}, "sites": [["Sr", "4e", 0, 0.3383, 0.25], ["Sn", "4a", 0, 0, 0], ["Si", "4e", 0, 0.686, 0.25], ["O", "4e", 0, 0.079, 0.25], ["O", "8f", 0.1, 0.2109, 0.6223], ["O", "8f", 0.1796, 0.4239, 0.9085]], "relaxed_in": "r²SCAN", "starting_structure": "a calculated one from the Alexandria database"}, "values": {"band_gap_eV": 6.06, "gap_type": "indirect", "valence_top_at": "zone-boundary point k = (0.5, 0.5, 0)", "conduction_bottom_at": "Γ", "least_direct_gap_eV": 6.28, "least_direct_gap_at": "Γ", "numerical_error_eV": 0.07, "quasiparticle_weight_at_valence_top": 0.79, "quasiparticle_weight_at_conduction_bottom": 0.85, "gap_between_the_same_states_in_r²SCAN_eV": 4.0, "gap_between_the_same_states_with_bare_exchange_eV": 13.6, "band_gap_with_spin_orbit_eV": 6.06, "least_direct_gap_with_spin_orbit_eV": 6.28}, "ground_state": {"method": "r²SCAN", "program": "dft", "energy_above_hull_meV_per_atom": 7, "band_gap_eV": 4.0, "band_gap_with_spin_orbit_eV": 4.0, "magnetic_order": "none"}, "notes_on_the_results": {"notes": ["Those differ slightly, which adds to the error of any difference between the runs, and can by itself fail a check.", "On 27 k-points, with the screening and the empty bands cut off at 100 eV, G₀W₀'s gap is an unconverged 5.73 eV. Extrapolating the mesh, from 16 and 27 points, changes that by −0.02 eV. Extrapolating the basis, by runs with harder PAW files and cutoffs of up to 260 eV on a coarser mesh, and by a remainder that is fitted to higher cutoffs in small cells, changes it by +0.34 eV. An edge lies between the mesh's points, where the correction is interpolated. The numerical error is about ±0.07 eV, mostly from the basis.", "Spin–orbit coupling changes r²SCAN's gap by under 0.02 eV."]}, "run_times": {"this_property": ["G₀W₀@r²SCAN quasiparticle energies with their ground state, 2 runs (16 atoms, 528 bands, 100 eV screening cutoff): 10 s (3 k-points) and 20 s (16 k-points) on 4 vCPUs (AMD EPYC).", "G₀W₀@r²SCAN quasiparticle energies with their ground state (16 atoms, 3×3×3 k-mesh, 528 bands, 100 eV screening cutoff): 13 s on 16 vCPUs (AMD EPYC).", "G₀W₀@r²SCAN quasiparticle energies with their ground state, 2 runs (16 atoms, 3 k-points): 47 s (571 bands, 105 eV screening cutoff) and 1.8 min (1,061 bands, 165 eV screening cutoff) on 4 vCPUs (AMD EPYC).", "G₀W₀@r²SCAN quasiparticle energies with their ground state (16 atoms, 3 k-points, 2,035 bands, 260 eV screening cutoff): 3.3 min on 16 vCPUs (AMD EPYC).", "r²SCAN single point with band energies, 2 runs (16 atoms, 48 k-points): 5 s (bands at 1 k-point) and 8 s (bands at 12 k-points) on 4 vCPUs (AMD EPYC).", "r²SCAN+SOC single point with band energies (16 atoms, 48 k-points, with a search for the band edges over many further k-points): 11 s on 16 vCPUs (AMD EPYC).", "Together these used 72 vCPU-minutes."]}}